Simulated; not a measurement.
{"material": "amorphous SiO₂/largely crystalline HfO₂ with an oxide layer of 50% Ba and 50% La", "family": "dipole layers between amorphous silica and largely crystalline hafnia", "design": {"dopant": "Ba", "codopant": "La", "share": 50}, "added_cations_1e14_per_cm2": {"Ba": 3.63, "La": 3.63}, "method": "Learned potentials made this structure. NEP89 quenched the two films, and PET-MAD relaxed them, and then, with every mass set to 25 u, melted the middle of the stack at 5000 K, held it at 3200 K for 4.5 ps, cooled it to 1400 K in 9 ps and then to 100 K, and relaxed it. r²SCAN at 500 eV (PAW, Γ point, dipole correction) then relaxed it for up to 12 steps, towards 0.12 eV/Å. Atoms tagged 0 stayed where the potentials put them, and those tagged 2 moved as one body. The undoped stacks' and crystalline oxides' values were calculated beforehand in the DFT code, with the same PAW files. A threshold shift is the vacuum step of a blank, which is the same stack with a layer of HfO₂, less this stack's.", "check_against_measurements": "This method missed its check: for six elements, differences between mean shifts were 0.32 V off, where 0.25 was allowed and predicting no change gives 0.44. That supports a large change's direction, and not its size. The other quantities are unchecked. No measured shift was compared for Ba.", "limits": "There is no silicon channel, gate metal or fixed charge, and the layer was put at the interface by hand. The potentials have no explicit long-range electrostatics. PET-MAD's energies favour large dipoles more than r²SCAN's do, so it probably exaggerates differences between layers. The slab's free faces can set its gap. The melt's height is fixed by an assumed volume for each oxide, which the added thickness mostly repeats.", "note": "This is one small glass. Its step scatters from glass to glass by 0.6 to 1.2 V, depending on the layer, so only the mean of many is a prediction. A state's shares are as the DFT code divides it among the atoms, and another division would give other shares.", "zero_of_the_shifts": "The blank only adds HfO₂ to HfO₂, which should shift nothing, yet its vacuum step lies 0.26 ± 0.05 V from that of the stack with no layer, for an unknown cause. So the zero of these shifts is unsure by about that much, and those from the blank were mostly more negative than the measured ones.", "threshold_shift_of_all_cells_V": {"mean": -1.017, "standard_error": 0.071, "cells": 128, "mean_from_the_stack_with_no_layer": -0.752}, "r2SCAN": {"vacuum_step_hafnia_less_silica_eV": -0.845, "slab_gap_eV": 4.323, "highest_filled_state_shares": {"O": 0.96, "Si": 0.0, "Hf": 0.04, "La": 0.0, "Ba": 0.0}, "lowest_empty_state_shares": {"O": 0.49, "Si": 0.02, "Hf": 0.33, "La": 0.12, "Ba": 0.04}, "threshold_shift_V": -1.1, "largest_force_left_eV_per_angstrom": 0.094, "dopants": {"Ba": {"effective_coordination_number": 7.12, "oxygen_bond_angstrom": 2.772, "share_of_its_oxygens_on_Si": 0.4, "share_of_its_oxygens_on_Hf": 0.6}, "La": {"effective_coordination_number": 5.86, "oxygen_bond_angstrom": 2.445, "share_of_its_oxygens_on_Si": 0.33, "share_of_its_oxygens_on_Hf": 0.62}}, "Si_O_Si_bridges": 44, "oxygens_on_one_Si": 8, "O_O_bonds": 0}, "structure_from_the_learned_potentials": {"cell_angstrom": [10.5, 10.5, 30.0], "elements": "O O O O O Si Si O Si Si Si Si O O O O O O Si O O O Si O Si Si O Si Si O O O O O O Si O O O O Si O O O O Si Si Si O O O Si Si Si O O O O O O O Si O O O Si O O Si Si O O Hf Hf O Hf Hf O Hf O O O O O Hf O O O O Hf O O Hf Hf Hf Hf Hf O Hf O O Hf Hf O O O O O O O O Hf O O Hf O Hf O O O O O Hf O O Hf O O O O O Hf O O O O Hf O Hf O O O Hf O O O O La O O Ba La O O La La O O Ba Ba O Ba", "tags": "111000101010110100111100010011000101110011101011010100111101110001110000212121122211121111122121111122212111222222222221211111122122211121121222111111111111111111", "positions_angstrom": [[7.61, 0.838, 9.948], [1.257, 7.816, 9.859], [10.456, 8.488, 12.672], [3.056, 2.138, 5.462], [9.836, 2.84, 7.755], [6.588, 8.017, 8.712], [9.451, 8.187, 11.49], [6.633, 6.939, 7.508], [2.766, 8.251, 9.513], [5.746, 5.693, 7.02], [7.158, 4.304, 12.659], [9.728, 3.36, 6.201], [9.426, 9.495, 10.539], [6.363, 0.742, 12.12], [7.892, 8.933, 8.557], [3.601, 2.939, 14.487], [4.562, 0.267, 6.63], [6.863, 2.815, 7.695], [6.625, 7.365, 11.788], [1.229, 4.301, 13.582], [8.307, 4.44, 13.762], [6.404, 7.408, 10.184], [1.737, 2.535, 6.296], [1.404, 1.349, 7.372], [3.181, 6.99, 6.875], [0.648, 6.33, 10.121], [0.522, 5.616, 8.704], [4.098, 9.515, 7.496], [1.006, 1.543, 11.375], [4.048, 10.43, 12.829], [2.936, 9.624, 8.648], [5.341, 8.984, 8.385], [10.031, 4.957, 6.326], [2.067, 2.782, 11.642], [1.696, 6.51, 6.474], [2.064, 4.327, 12.215], [3.372, 8.534, 11.006], [10.266, 2.665, 15.478], [3.284, 7.019, 8.51], [5.412, 4.876, 8.381], [5.608, 10.046, 13.033], [0.49, 1.684, 9.867], [6.609, 5.776, 12.153], [1.871, 3.975, 7.064], [1.5, 5.395, 11.12], [6.883, 3.196, 6.1], [0.683, 8.694, 14.093], [4.47, 4.132, 13.811], [3.531, 8.483, 6.373], [1.844, 0.139, 11.554], [0.426, 2.668, 5.34], [2.856, 9.55, 12.177], [5.512, 3.273, 8.495], [0.095, 1.511, 8.328], [9.721, 6.748, 10.768], [8.034, 8.006, 12.212], [3.598, 4.768, 12.574], [2.258, 8.802, 13.522], [6.562, 4.777, 5.971], [5.657, 8.461, 12.526], [10.439, 1.566, 12.56], [8.564, 10.171, 9.348], [9.449, 0.382, 8.23], [4.343, 6.039, 6.295], [8.344, 2.953, 5.493], [6.752, 1.826, 10.902], [5.615, 2.58, 9.986], [3.755, 3.976, 19.106], [0.892, 5.282, 7.166], [4.426, 1.811, 6.253], [4.299, 2.592, 7.676], [5.72, 2.302, 5.405], [7.374, 1.798, 24.23], [1.986, 5.247, 19.107], [2.122, 0.654, 24.649], [0.272, 8.463, 20.282], [3.874, 1.805, 24.229], [5.641, 9.712, 21.088], [6.549, 5.723, 16.678], [2.119, 5.908, 24.657], [0.371, 3.058, 22.651], [9.122, 8.348, 24.599], [8.731, 7.447, 19.422], [0.845, 9.426, 18.492], [2.619, 10.343, 17.899], [5.626, 0.654, 24.653], [2.025, 5.102, 17.091], [6.794, 9.359, 18.45], [5.018, 1.122, 17.207], [6.748, 2.047, 17.661], [0.498, 6.578, 19.543], [0.369, 5.583, 22.842], [3.869, 7.058, 24.227], [0.474, 2.866, 20.588], [9.122, 9.716, 23.12], [7.66, 2.901, 20.552], [7.279, 8.675, 20.259], [5.783, 4.194, 20.97], [9.062, 5.426, 19.01], [9.01, 4.492, 20.919], [9.119, 5.906, 24.66], [0.371, 1.801, 24.23], [5.623, 9.719, 23.124], [3.804, 10.21, 19.426], [5.621, 5.91, 24.656], [1.949, 4.272, 21.006], [6.98, 5.552, 18.708], [5.741, 7.299, 20.416], [7.374, 0.333, 22.832], [5.621, 3.096, 24.604], [9.122, 3.093, 24.612], [2.121, 9.722, 23.121], [2.118, 8.349, 24.593], [0.371, 8.309, 22.64], [7.372, 7.055, 24.229], [0.371, 0.336, 22.834], [9.121, 4.465, 23.137], [7.381, 3.056, 22.651], [5.618, 8.35, 24.599], [2.052, 9.122, 21.023], [3.872, 8.31, 22.641], [0.243, 4.029, 18.907], [5.154, 5.555, 19.578], [3.336, 6.744, 19.711], [2.156, 1.413, 16.795], [5.861, 9.696, 16.653], [4.788, 5.817, 17.542], [7.376, 8.305, 22.643], [3.87, 5.582, 22.844], [6.296, 3.629, 16.563], [3.875, 0.336, 22.837], [5.622, 4.47, 23.134], [2.123, 3.096, 24.604], [9.282, 1.777, 20.559], [9.126, 9.464, 20.942], [4.848, 5.224, 14.954], [0.37, 7.057, 24.226], [8.187, 3.281, 18.588], [3.996, 8.535, 20.556], [9.12, 0.649, 24.65], [7.731, 0.642, 16.659], [7.373, 5.582, 22.843], [2.119, 4.469, 23.133], [3.873, 3.058, 22.647], [3.85, 9.22, 16.786], [6.242, 1.809, 19.632], [8.782, 5.796, 16.942], [10.198, 4.941, 15.167], [6.519, 7.734, 16.217], [5.854, 3.512, 13.242], [8.318, 1.521, 14.089], [3.799, 3.462, 16.772], [6.116, 10.163, 14.553], [0.518, 7.393, 15.04], [4.023, 2.024, 20.475], [1.522, 1.709, 14.428], [7.596, 3.082, 11.574], [0.249, 10.03, 14.888], [3.205, 7.034, 15.639], [9.149, 8.469, 16.857], [1.754, 1.635, 19.746], [10.156, 1.571, 17.757]]}, "structure_after_r2SCAN": {"cell_angstrom": [10.5, 10.5, 30.0], "elements": "O O O O O Si Si O Si Si Si Si O O O O O O Si O O O Si O Si Si O Si Si O O O O O O Si O O O O Si O O O O Si Si Si O O O Si Si Si O O O O O O O Si O O O Si O O Si Si O O Hf Hf O Hf Hf O Hf O O O O O Hf O O O O Hf O O Hf Hf Hf Hf Hf O Hf O O Hf Hf O O O O O O O O Hf O O Hf O Hf O O O O O Hf O O Hf O O O O O Hf O O O O Hf O Hf O O O Hf O O O O La O O Ba La O O La La O O Ba Ba O Ba", "tags": "111000101010110100111100010011000101110011101011010100111101110001110000212121122211121111122121111122212111222222222221211111122122211121121222111111111111111111", "positions_angstrom": [[7.58, 0.877, 9.857], [1.225, 7.863, 9.798], [10.533, 8.484, 12.598], [3.056, 2.138, 5.462], [9.836, 2.84, 7.755], [6.588, 8.017, 8.712], [9.441, 8.205, 11.489], [6.633, 6.939, 7.508], [2.754, 8.253, 9.503], [5.746, 5.693, 7.02], [7.208, 4.315, 12.586], [9.728, 3.36, 6.201], [9.344, 9.538, 10.58], [6.431, 0.761, 12.062], [7.892, 8.933, 8.557], [3.654, 2.982, 14.362], [4.562, 0.267, 6.63], [6.863, 2.815, 7.695], [6.649, 7.372, 11.794], [1.306, 4.36, 13.522], [8.347, 4.468, 13.69], [6.448, 7.428, 10.189], [1.737, 2.535, 6.296], [1.404, 1.349, 7.372], [3.181, 6.99, 6.875], [0.632, 6.378, 10.097], [0.522, 5.616, 8.704], [4.098, 9.515, 7.496], [1.053, 1.609, 11.332], [4.11, 10.487, 12.719], [2.936, 9.624, 8.648], [5.341, 8.984, 8.385], [10.031, 4.957, 6.326], [2.102, 2.863, 11.534], [1.696, 6.51, 6.474], [2.115, 4.389, 12.144], [3.355, 8.529, 10.994], [10.308, 2.749, 15.419], [3.284, 7.019, 8.51], [5.412, 4.876, 8.381], [5.655, 10.089, 12.967], [0.482, 1.719, 9.849], [6.621, 5.78, 12.111], [1.871, 3.975, 7.064], [1.516, 5.49, 11.102], [6.883, 3.196, 6.1], [0.716, 8.762, 14.035], [4.531, 4.163, 13.681], [3.531, 8.483, 6.373], [1.898, 0.207, 11.476], [0.426, 2.668, 5.34], [2.889, 9.618, 12.122], [5.512, 3.273, 8.495], [0.095, 1.511, 8.328], [9.691, 6.786, 10.717], [8.066, 7.97, 12.28], [3.665, 4.81, 12.444], [2.292, 8.933, 13.496], [6.562, 4.777, 5.971], [5.683, 8.493, 12.491], [10.502, 1.631, 12.521], [8.539, 10.187, 9.335], [9.449, 0.382, 8.23], [4.343, 6.039, 6.295], [8.344, 2.953, 5.493], [6.779, 1.859, 10.86], [5.605, 2.605, 9.986], [3.787, 4.096, 18.974], [0.892, 5.282, 7.166], [4.426, 1.811, 6.253], [4.299, 2.592, 7.676], [5.72, 2.302, 5.405], [7.408, 1.942, 24.101], [2.029, 5.369, 18.954], [2.156, 0.798, 24.52], [0.302, 8.578, 20.166], [3.908, 1.949, 24.1], [5.666, 9.834, 20.96], [6.62, 5.799, 16.565], [2.152, 6.052, 24.528], [0.405, 3.202, 22.522], [9.156, 8.492, 24.47], [8.771, 7.558, 19.346], [0.887, 9.531, 18.362], [2.669, 10.398, 17.75], [5.66, 0.798, 24.524], [2.077, 5.187, 16.939], [6.837, 9.442, 18.346], [5.064, 1.21, 17.113], [6.802, 2.125, 17.555], [0.54, 6.715, 19.342], [0.403, 5.727, 22.714], [3.903, 7.202, 24.098], [0.5, 3.027, 20.475], [9.156, 9.86, 22.992], [7.686, 3.044, 20.426], [7.315, 8.786, 20.169], [5.816, 4.327, 20.84], [9.119, 5.547, 18.898], [9.052, 4.635, 20.795], [9.153, 6.05, 24.531], [0.405, 1.945, 24.101], [5.657, 9.863, 22.995], [3.822, 10.304, 19.289], [5.655, 6.054, 24.528], [1.972, 4.439, 20.871], [7.031, 5.677, 18.592], [5.772, 7.411, 20.302], [7.408, 0.477, 22.703], [5.655, 3.24, 24.475], [9.156, 3.237, 24.484], [2.155, 9.866, 22.992], [2.152, 8.493, 24.464], [0.404, 8.453, 22.511], [7.406, 7.199, 24.1], [0.404, 0.48, 22.706], [9.155, 4.609, 23.009], [7.415, 3.2, 22.522], [5.652, 8.494, 24.47], [2.082, 9.233, 20.895], [3.906, 8.454, 22.512], [0.281, 4.15, 18.769], [5.198, 5.679, 19.438], [3.381, 6.87, 19.534], [2.21, 1.503, 16.697], [5.905, 9.762, 16.558], [4.847, 5.893, 17.395], [7.41, 8.449, 22.514], [3.904, 5.726, 22.715], [6.363, 3.701, 16.45], [3.909, 0.48, 22.708], [5.655, 4.614, 23.006], [2.157, 3.24, 24.476], [9.311, 1.931, 20.456], [9.168, 9.604, 20.809], [4.927, 5.266, 14.8], [0.404, 7.201, 24.098], [8.218, 3.393, 18.467], [4.024, 8.642, 20.432], [9.154, 0.793, 24.522], [7.784, 0.71, 16.566], [7.407, 5.726, 22.714], [2.152, 4.613, 23.004], [3.907, 3.202, 22.518], [3.904, 9.275, 16.655], [6.284, 1.929, 19.521], [8.827, 5.903, 16.82], [10.261, 5.02, 15.092], [6.565, 7.814, 16.102], [5.904, 3.5, 13.13], [8.366, 1.576, 14.039], [3.876, 3.546, 16.655], [6.156, 10.23, 14.478], [0.591, 7.463, 14.984], [4.06, 2.138, 20.349], [1.559, 1.776, 14.381], [7.658, 3.112, 11.486], [0.225, 10.093, 14.795], [3.289, 7.085, 15.494], [9.198, 8.561, 16.772], [1.782, 1.777, 19.674], [10.2, 1.646, 17.703]]}, "run_times": ["melt and quench of 2 cells with the learned potential PET-MAD, 64 runs (162 atoms): 1,986 to 5,332 s each on 4 vCPUs (AMD EPYC, Intel Xeon).", "r²SCAN relaxation, 128 runs (162 atoms): 138 to 1,000 s each on 16 vCPUs (AMD EPYC, Intel Xeon).", "HSE06 single point, 4 runs (162 atoms): 457 to 751 s each on 16 vCPUs (AMD EPYC)."]}